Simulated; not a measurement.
{"formula": "YCu3(OH)6Cl3", "space_group": "P-3m1", "property": "band gap and magnetic moments under pressure", "method": {"name": "r²SCAN, from cells of slightly less and more volume with the shape and atoms relaxed, at 0 K", "program": "dft", "known_error": "In our tests of r²SCAN on nine mostly stiff crystals without moments, the gap's dE/d ln V was on average 1.0 eV from the measured one and its dE/dP 7 meV per GPa, though a soft crystal's error per GPa can be many times that, and those tests say nothing of a magnet's slopes."}, "notes": ["The remaining notes are on the crystal's structure and ground state.", "r²SCAN can choose the wrong magnetic order, or give one to a crystal that really has none."], "caution": "Some of these results are doubtful; see the notes after them.", "structure": {"cell": {"a": 6.765, "c": 5.587}, "sites": [["Y", "1a", 0, 0, 0], ["Cu", "3e", 0.5, 0, 0], ["O", "6i", 0.1915, 0.8085, 0.1321], ["H", "6i", 0.2071, 0.7929, 0.3037], ["Cl", "1b", 0, 0, 0.5], ["Cl", "2d", "1/3", "2/3", 0.6286]], "relaxed_in": "r²SCAN", "starting_structure": "a calculated one from the Open Quantum Materials Database"}, "values": {"gap_slope_with_pressure_meV_per_GPa": null, "gap_slope_with_log_volume_eV": null, "least_direct_gap_slope_with_log_volume_eV": null, "log_moment_slope_with_log_volume": 0.01, "hydrostatic_bulk_modulus_GPa": 65.3}, "ground_state": {"method": "r²SCAN", "program": "dft", "energy_above_hull_meV_per_atom": 0, "band_gap_eV": 1.56, "magnetic_order": "antiferromagnetic"}, "notes_on_the_results": {"notes": ["With 2% less and more volume (steps of 0.02 in ln V), and the shape and atoms relaxed, in the same magnetic order, the pressure changes by +1.37 and −1.24 GPa, which is a bulk modulus of 65.3 GPa. Each 1% of volume changes a by 0.28% and c by 0.45%.", "The r²SCAN gap changes by +17 meV when squeezed and by −30 meV when stretched. Those make no single slope. The squeezed side alone gives a dE/d ln V of −0.87 eV and the stretched side −1.51, and neither counts as a result.", "The least direct gap changes by +17 meV when squeezed and by −27 meV when stretched. Those make no single slope. The squeezed side alone gives a dE/d ln V of −0.87 eV and the stretched side −1.35, and neither counts as a result.", "The integral of the spin density's size, which is 0.15 μB per atom, changes by −0.03% when squeezed and by +0.02% when stretched, so d ln m/d ln V is 0.01.", "The remaining notes are on the crystal's structure and ground state.", "A non-collinear magnetic order, of which none was calculated, is likely to be lower.", "In its magnetic order, a distortion shifts atoms by up to 0.03 Å, which is averaged out in the structure that is given.", "Without a U, the gap in r²SCAN of a compound with moments on an open d shell can be several times too narrow."]}, "run_times": {"this_property": ["r²SCAN relaxation in a fixed cell, 7 runs (38 atoms, 96 k-points, spin-polarised): from 66 s (1 step) to 2.7 min (5 steps) on 16 vCPUs (AMD EPYC), summing to 14 min.", "r²SCAN single point with band energies, 3 runs (38 atoms, 96 k-points, spin-polarised): from 78 s to 82 s (both of those: bands at 49 k-points) on 16 vCPUs (AMD EPYC), summing to 4.0 min.", "Together these used 4.9 vCPU-hours."]}}